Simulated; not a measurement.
{"formula": "NiAg2Zn5", "space_group": "I4/mmm", "property": "relaxed structure and formation energy", "method": {"name": "r²SCAN", "program": "dft", "known_error": "On alloys and other crystals with few anions or none in our tests, it missed measured formation enthalpies by 0.05 eV per atom and volumes by 1.5% on average. Its competing phases and elements may have used any of our builds. Put on one zero, their energies agreed within 0.13 meV per atom in nine of ten, but about one magnetic run in fifty ended in another state."}, "notes": ["A learned potential took the relaxation's first steps, and DFT finished it. No distortion of lower symmetry was looked for, except any that an order of spins or orbitals brings, so the crystal may be unstable against one.", "The hull is built from a list of measured and predicted phases of these elements, in the same method. Most of those were relaxed by a learned potential and then loosely by DFT, which in a few left the potential's cell as it was.", "In our tests the cohesive energies of 22 transition metals missed by 0.4 eV per atom on average, and a compound carries its elements' errors in proportion.", "The states at the Fermi level are averaged over about 0.1 eV.", "A label such as Zn1 counts that element's sites, in the structure's order.", "The formation energy is relative to ferromagnetic fcc Ni, fcc Ag and hcp Zn.", "Our list of phases has no other structure of this formula, so none was compared."], "values": {"formation_energy_eV_per_atom": -0.085, "energy_above_hull_meV_per_atom": 47, "cohesive_energy_eV_per_atom": 2.3, "band_gap_eV": 0.0, "states_at_fermi_level_per_eV_per_atom": 0.29, "unenhanced_sommerfeld_coefficient_mJ_per_K2_per_mol_of_atoms": 0.69, "density_g_per_cm3": 8.86, "volume_Å3_per_atom": 14.08, "magnetic_order": "none", "dimensions_of_bonding": 3, "is_polar": false, "nearest_neighbours_Å": {"Ni–Zn": 2.56, "Zn–Zn": 2.56, "Ag–Zn": 2.74}, "neighbours": {"Ni": "12 Zn (8 at 2.56 and 4 at 2.80 Å) [cuboctahedron]", "Ag": "8 Zn (4 at 2.74 and 4 at 2.84 Å) and 4 Ag at 2.81 Å [cuboctahedron]", "Zn1": "8 Zn at 2.56 Å and 4 Ni at 2.80 Å [cuboctahedron]", "Zn2": "2 Ni at 2.56 Å, 6 Zn (2 at 2.56 and 4 at 2.80 Å) and 4 Ag (2 at 2.74 and 2 at 2.84 Å)"}, "shortest_distances_of_other_pairs_Å": {"Ni–Ag": 3.51, "Ni–Ni": 3.97}, "lowest_mixture_of_other_formulas": [{"formula": "Ag2Zn", "space_group": "P-62m", "share_of_atoms": 0.375, "formation_energy_eV_per_atom": -0.038, "structure_is_from": "Alexandria"}, {"formula": "Ni16Zn53", "space_group": "Cmce", "share_of_atoms": 0.37, "formation_energy_eV_per_atom": -0.201, "structure_is_from": "the Materials Project"}, {"formula": "Ni2Zn11", "space_group": "I-43m", "share_of_atoms": 0.255, "formation_energy_eV_per_atom": -0.168, "structure_is_from": "the Materials Project"}], "energy_above_that_mixture_meV_per_atom": 47}, "structure": {"cell": {"a": 3.967, "c": 14.323}, "sites": [["Ni", "2a", 0, 0, 0], ["Ag", "4e", 0, 0, 0.2448], ["Zn", "2b", 0, 0, 0.5], ["Zn", "8g", 0, 0.5, 0.1132]], "relaxed_in": "r²SCAN", "before_relaxation": {"source": "a calculated one from the Alexandria database", "space_group": "I4/mmm", "cell": {"a": 4.02, "c": 14.633}, "sites": [["Ni", "2a", 0, 0, 0], ["Ag", "4e", 0, 0, 0.2452], ["Zn", "2b", 0, 0, 0.5], ["Zn", "8g", 0, 0.5, 0.1137]]}}, "notes_on_the_results": {"notes": ["No lower state came from starting with parallel or opposed spins."]}, "run_times": {"relaxation_and_ground_state": ["The learned potential PET-OMat, first guess at the structure, which DFT may not use (8 atoms): 8 s on 4 vCPUs (AMD EPYC).", "r²SCAN single point, 7 runs: from 7 s (8 atoms, 288 k-points, light settings) to 25 s (16 atoms, 144 k-points, spin-polarised, light settings) on 4 vCPUs (AMD EPYC), summing to 86 s.", "r²SCAN single point, 2 runs (16 atoms, 144 k-points, spin-polarised, light settings): 11 to 13 s each on 16 vCPUs (AMD EPYC).", "r²SCAN relaxation (8 atoms, 400 k-points, 12 steps): 32 s on 4 vCPUs (AMD EPYC).", "r²SCAN relaxation (8 atoms, 800 k-points, 6 steps): 14 s on 16 vCPUs (AMD EPYC).", "r²SCAN single point with band energies (8 atoms, 400 k-points, bands at 172 k-points): 21 s on 4 vCPUs (AMD EPYC).", "Together these used 20 vCPU-minutes."]}}